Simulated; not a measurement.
{"formula": "MgBeTe2", "space_group": "Pmn2_1", "property": "second-order optical susceptibility", "method": {"name": "r²SCAN perturbation theory to third order, for the electrons at low frequency with the ions held, on the structure from r²SCAN+rVV10", "program": "The DFT code, with our own scripts for the figures over directions", "known_error": "In our tests on 17 crystals with gaps over 1.5 eV in r²SCAN, a main entry was typically 15% from the one measured with infrared light and at worst 3 times it, in NaNO₂, and small entries were far rougher."}, "notes": ["The response has local fields but no excitons, and keeps r²SCAN's own gap, which is about 2.4 eV on its k-mesh, though a mesh can miss the band edges.", "d is half of χ⁽²⁾, in Voigt's notation with x, y and z along a, b and c. Symmetry, and Kleinman's at low frequency, gives the entries that aren't listed, and all change sign in the inverted crystal.", "A powder's d is Kurtz and Perry's root mean square over orientations, which ignores phase matching. The largest d is a size, without its sign.", "A direction in square brackets is a lattice vector's.", "The values leave out spin–orbit coupling.", "The remaining notes are on the crystal's structure and ground state.", "The gap in r²SCAN+rVV10 is typically 20 to 30% too narrow, by our tests.", "With spin–orbit coupling a gap in r²SCAN+rVV10 is usually too narrow, so it needn't be nearer the real one than the gap without."], "structure": {"cell": {"a": 4.21, "b": 8.663, "c": 6.021}, "sites": [["Mg", "2a", 0, 0.1397, 0], ["Be", "2a", 0, 0.6099, 0.0027], ["Te", "2a", 0, 0.3987, 0.2755], ["Te", "2a", 0, 0.8535, 0.2079]], "relaxed_in": "r²SCAN+rVV10", "starting_structure": "a calculated one from the Alexandria database"}, "values": {"powder_d_pm_per_V": 7.99, "largest_d_with_pump_and_harmonic_polarised_alike_pm_per_V": 12.3, "light_polarised_for_that_d": "along [011]", "d_pm_per_V": {"d32": 10.7, "d31": -7.93, "d33": -0.18}, "refractive_indices_for_light_polarised": {"along a": 2.438, "along b": 2.449, "along c": 2.432}, "miller_ratio_pm_per_V": 0.066}, "ground_state": {"method": "r²SCAN+rVV10", "program": "dft", "energy_above_hull_meV_per_atom": 49, "magnetic_order": "none"}, "notes_on_the_results": {"notes": ["Miller's ratio is the powder's d over the cube of the mean linear susceptibility. The run bounds its own numerical error at 0.01 pm/V in an entry of d."]}, "run_times": {"this_property": ["r²SCAN DFPT Raman tensors and χ⁽²⁾ with their ground state (8 atoms, 72 k-points, 270-point k-mesh for the density and further k-points of its own for the field's response): 2.7 min on 16 vCPUs (AMD EPYC)."]}}